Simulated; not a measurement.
{"formula": "Sr3PtP4", "space_group": "Immm", "property": "optical response and colour of a metal", "method": {"name": "r²SCAN", "program": "dft", "known_error": "In our tests on 21 metals, its reflectance near 633 nm missed the measured one by 4 percentage points in the median, but by 19 to 28 in copper, TiN and AuAl₂, and in an earlier test by 38 in VN."}, "notes": ["The spectrum is that of independent particles, without local fields or spin–orbit coupling. The free electrons' damping isn't calculated, but taken as 0.1 eV. The transitions between bands are smeared by 0.1 eV, and their lifetimes, which would smooth peaks and dips, are left out.", "A reflectance is a flat surface's at normal incidence, and the colour is that of its mirror reflection in daylight. They and ε are means over polarisations. The film is free-standing and has that mean ε, and the sunlight is AM1.5G. The sphere is far smaller than the wavelength, and a value for a range is a mean over photon energy. The dip is the lowest clear local minimum from 390 to 750 nm, and its place is only rough.", "The lowest plasmon is taken as the first energy at which ε₁ rises through zero with an ε₂ under 2, or under 5 if that zero is sharp. The strongest peak of energy loss can lie far higher. Over 8 eV ε₁ often grazes zero, so the plasmon can be many eV wide, and another zero could have counted. Its energy hasn't been tested against measurement."], "structure": {"cell": {"a": 4.704, "b": 5.466, "c": 15.168}, "sites": [["Sr", "2a", 0, 0, 0], ["Sr", "4j", 0.5, 0, 0.3105], ["Pt", "2c", 0.5, 0.5, 0], ["P", "8l", 0, 0.2945, 0.3819]], "relaxed_in": "r²SCAN", "starting_structure": "a calculated one from the Alexandria database"}, "values": {"unscreened_plasma_energy_of_free_electrons_eV": 1.64, "least_unscreened_plasma_energy_over_polarisations_eV": 0.61, "polarisation_of_plasmon_and_onset": "along b", "lowest_plasmon_eV": 13.64, "interband_onset_eV": null, "reflectance_percent": {"450 nm": 32, "550 nm": 34, "633 nm": 37, "650 nm": 36}, "permittivity_at_633_nm": {"ε1": 9.0, "ε2": 15}, "dip_in_reflectance": {"wavelength_nm": 400, "reflectance_percent": 30}, "interband_ε2": {"0.5 eV": 6.3, "0.75 eV": 4.2, "1 eV": 2.5, "1.25 eV": 2.1, "1.5 eV": 3.1, "2 eV": 14, "3 eV": 6.9, "5 eV": 9.5}, "colour_CIELAB": {"L*": 65, "a*": 5, "b*": 4, "C*": 6}, "sunlight_absorbed_by_an_opaque_piece_percent": 69, "daylight_through_a_10_nm_film_percent": 47, "width_of_hyperbolic_range_eV": 0.06, "absorption_of_a_small_sphere_in_water_um2_per_um3": {"400 to 700 nm": 9.4, "700 to 1350 nm": 2.8}, "mean_interband_ε2_from_800_to_2500_nm": 3.3}, "ground_state": {"method": "r²SCAN", "program": "dft", "energy_above_hull_meV_per_atom": 48, "magnetic_order": "none"}, "notes_on_the_results": {"notes": ["The free electrons' plasma energy is 1.64 eV (1.4 along a, 2.4 along b and 0.6 along c). The plasmon is given for light polarised along b, where the crystal conducts best. That polarisation's ε₁ first rises through zero at 0.76 eV, but with an ε₂ of 9.7 that is too damped to count as a plasmon. The lowest zero that is sharp, or has little loss, is the plasmon at 13.64 eV.", "Up to 8 eV, the mean ε₂ of the transitions between bands has local peaks of 15 at 2.0 eV and 10 at 4.8 eV. For light polarised along b, the ε₂ of the transitions between bands is already over 1 at 0.3 eV, the lowest energy that is looked at, so no onset is given. A clear window, in which it stays under 1 just above the plasmon, is looked for only where the plasmon lies under 5 eV.", "At 633 nm, by axis, ε is 5.6 + 1.7i along a, 9.5 + 39i along b and 12 + 4.0i along c. Depending on the polarisation, it reflects 18% along a, 61% along b and 32% along c, a contrast of 43 points.", "Between 0.5 and 5 eV, a small sphere of it in water absorbs with its most prominent peak at 0.66 eV, where its cross-section for each volume is 5.0 μm² per μm³ and ε is 0.51 + 4.5i for the polarisation that absorbs most. By 5 eV that cross-section has risen further, to 43. The sphere's plasmon needs ε₁ near −3.5 and a small ε₂.", "From 0.31 eV to 0.37 eV the crystal is hyperbolic: ε₁ is negative for one polarisation and positive for another, and in both larger in size than ε₂. The loss matters least at 0.32 eV, where ε is −17 + 16i along a, −43 + 40i along b and 4.1 + 3.1i along c. Its lower end is set by the positive ε₁, and just beyond it ε is 3.3 + 4.0i along c. Its upper end is set by the negative ε₁, and just beyond it ε is −29 + 29i along b."]}, "run_times": {"this_property": ["r²SCAN single point with independent-particle optics (8 atoms, 320 k-points, 160-point k-mesh for the optics, 110 bands, k·p interpolation between the k-points): 83 s on 4 vCPUs (AMD EPYC)."]}}